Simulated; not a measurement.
{"formula": "TlSe", "space_group": "I4/mcm", "property": "relaxed structure and ground state", "method": {"name": "r²SCAN", "program": "dft", "spin_orbit_shift_from": {"band gap": "r²SCAN+SOC", "formation energy": "r²SCAN+SOC"}, "in_general": "The crystal is relaxed with density functional theory in a plane-wave PAW code, using r²SCAN, a meta-GGA functional, with spin. DFT starts from a learned potential's guess (PET-MAD or PET-OMat) where that lies near the starting structure, and from the starting structure too where the guess goes far. A few collinear magnetic orders are tried wherever a moment survives, and the relaxation keeps the starting symmetry unless such an order lowers it. All this is at 0 K, for perfectly ordered crystals, without zero-point energy, spin–orbit coupling, a Hubbard U or long-range dispersion forces."}, "values": {"volume_Å3_per_atom": 29.38, "density_g_per_cm3": 8.01, "formation_energy_eV_per_atom": -0.377, "cohesive_energy_eV_per_atom": 2.68, "band_gap_eV": 0.38, "least_direct_gap_eV": 0.97, "formation_energy_with_spin_orbit_eV_per_atom": -0.335, "band_gap_with_spin_orbit_eV": 0.35, "magnetic_order": "none"}, "structure": {"cell": {"a": 8.147, "c": 7.083}, "sites": [["Tl", "4a", 0, 0, 0.25], ["Tl", "4b", 0, 0.5, 0.25], ["Se", "8h", 0.177, 0.677, 0]], "relaxed_in": "r²SCAN", "starting_structure": "a measured one from the Crystallography Open Database", "before_relaxation": {"space_group": "I4/mcm", "cell": {"a": 8.02, "c": 6.971}, "sites": [["Tl", "4a", 0, 0, 0.25], ["Tl", "4b", 0, 0.5, 0.25], ["Se", "8h", 0.1784, 0.6784, 0]]}}, "measured": ["Measured at an unlisted temperature: a = 8.020 Å and c = 6.971 Å (Bradtmöller et al., Zeitschrift für anorganische und allgemeine Chemie 620, 1073, 1994; COD 1523293). The relaxed volume is 4.8% larger. In the measured cell, the relaxed fractional coordinates put every atom within 0.02 Å of its measured place."], "notes_on_the_results": {"notes": ["Relaxed TlSe: space group I4/mcm, 8 atoms in the primitive cell, 29.38 Å³ per atom, 8.01 g/cm³", "Neighbours: Tl1 has 8 Se at 3.48 Å and 2 Tl at 3.54 Å. Tl2 has 4 Se at 2.70 Å [TlSe₄ tetrahedron, angles 98 to 115°]. Se has 6 Tl (2 at 2.70 and 4 at 3.48 Å, the nearest two 82° apart).", "Formation energy: −0.377 eV per atom, from hcp Tl (space group P6_3/mmc) and trigonal Se (space group P3_121).", "Magnetism: no moments survive from a start with parallel spins.", "Band gap (r²SCAN): 0.38 eV, indirect, from the zone-boundary point k = (1, 0, 0) to a point near k = (0.5, 0.5, 0.26). The least direct gap is 0.97 eV, at a point near k = (0, 0, 0.86). Here k is in the reciprocal axes of the conventional cell.", "Band gap in r²SCAN, with spin–orbit coupling: 0.35 eV, against 0.38 eV without it. With it the least direct gap is 0.82 eV.", "In r²SCAN the coupling raises the formation energy by 0.042 eV per atom, to −0.335."]}, "run_times": {"this_calculation": ["r²SCAN single point, 4 runs (8 atoms, 45 k-points): from 3 s to 32 s (spin-polarised) on 4 vCPUs, summing to 47 s.", "r²SCAN relaxation, 2 runs (8 atoms): 25 s (72 k-points, 5 steps) and 35 s (192 k-points, 4 steps) on 4 vCPUs (AMD EPYC).", "r²SCAN single point with band energies, 5 runs (8 atoms, 5×5×5 k-mesh): from 6 s (bands at 10 k-points) to 12 s (bands at 60 k-points) on 4 vCPUs (AMD EPYC), summing to 41 s.", "r²SCAN+SOC single point with band energies (8 atoms, 45 k-points, bands at 12 k-points): 39 s on 4 vCPUs (AMD EPYC).", "Together these used 12 vCPU-minutes."]}}